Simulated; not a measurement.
{"formula": "Bi2Ge2Te5", "space_group": "R3m", "property": "surface energy and band edges", "of": {"face": "(0 0 0 1)", "terminations": ["Te, with Ge at 1.37 Å, Te at 3.56 Å and Ge at 4.95 Å beneath it as cut", "Te, with Bi at 1.76 Å beneath it as cut"]}, "method": {"name": "r²SCAN+rVV10 on a slab", "program": "dft"}, "notes": ["The cut breaks no bond between nearest neighbours.", "The slab's two sides differ, so its energy and stress are their means, and any pair of numbers is in the order of the terminations.", "The slab is bare and stoichiometric. A learned potential (PET-OMat) chose its cut.", "The values leave out spin–orbit coupling.", "The remaining notes are on the crystal's structure and ground state.", "Without spin–orbit coupling, the gap in r²SCAN+rVV10 of a compound of Pb, Bi or Po can be far wider than the real one, as it is in PbTe and Bi₂Te₃.", "With spin–orbit coupling a gap in r²SCAN+rVV10 is usually too narrow, so it needn't be nearer the real one than the gap without."], "caution": "Some of these results are doubtful; see the notes after them.", "values": {"mean_surface_energy_J_per_m2": null, "ionisation_energy_eV": null, "electron_affinity_eV": null}, "structure": {"cell": {"a": 4.264, "c": 54.364}, "sites": [["Bi", "3a", 0, 0, 0], ["Bi", "3a", 0, 0, 0.4108], ["Ge", "3a", 0, 0, 0.1944], ["Ge", "3a", 0, 0, 0.5936], ["Te", "3a", 0, 0, 0.1099], ["Te", "3a", 0, 0, 0.2999], ["Te", "3a", 0, 0, 0.5025], ["Te", "3a", 0, 0, 0.7045], ["Te", "3a", 0, 0, 0.9013]], "relaxed_in": "r²SCAN+rVV10", "starting_structure": "a calculated one from the Alexandria database", "slab": {"atoms": 18, "thickness_A": 36.2, "surface_cell": {"a": 4.26, "b": 4.26, "gamma": 120.0}}}, "ground_state": {"method": "r²SCAN+rVV10", "program": "dft", "energy_above_hull_meV_per_atom": 48, "magnetic_order": "none"}, "notes_on_the_results": {"notes": ["As cut, the slab seems to have an electric field inside, from a polar cut or from charge that passes between its sides, and it wasn't relaxed. Another termination of this face needn't have one. Such a field tilts a slab's levels, and makes its energy depend on its thickness. So its figures are unreliable, and none is given as a value.", "The remaining notes are on the crystal's structure and ground state.", "Another structure of this formula, one from the Materials Project in space group P-3m1, lies 12 meV per atom below the crystal.", "Spin–orbit coupling takes the ground state's density of states at the Fermi level from 0.00 to 0.04 per eV per atom."], "on_the_method": {"known_error": "None applies, since it gives no value."}}, "run_times": {"this_property": ["The learned potential PET-OMat, first guess at the structure, which DFT may not use (9 atoms): 6 s on 4 vCPUs (Intel Xeon).", "The learned potential PET-OMat, screening and relaxations of candidate slabs (at most 128 atoms, 14 faces): 3.3 min on 16 vCPUs (Intel Xeon).", "r²SCAN+rVV10 single point, 2 runs: 18 s (9 atoms, 98 k-points) and 27 s (18 atoms, 49 k-points, cell with vacuum) on 4 vCPUs (AMD EPYC).", "r²SCAN+rVV10 single point, 2 runs: 27 s (18 atoms, 169 k-points, cell with vacuum) and 31 s (9 atoms, 676 k-points) on 16 vCPUs (AMD EPYC).", "r²SCAN+rVV10 single point with band energies, 2 runs (9 atoms, bands at 1 k-point): 10 s (64 k-points) and 12 s (100 k-points) on 4 vCPUs (AMD EPYC).", "HSE06 single point with band energies (9 atoms, 64 k-points, bands at 4 k-points): 53 s on 16 vCPUs (AMD EPYC).", "Together these used 87 vCPU-minutes."]}}